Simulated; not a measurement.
{"formula": "CaAlSiO4F", "space_group": "C2/c", "property": "point defect", "of": {"defect": "F vacancy"}, "method": {"name": "r²SCAN supercell at one k-point, searched from several starting structures in PBEsol, corrected for its size, and set against HSE06's band edges", "program": "VASP 6.6.1, with our DFT code for the band edges and the permittivity, and pydefect 0.10.1 for the correction", "known_error": "Seven anion vacancies' levels were 0.6 eV from measured ones on average; formation energies were 0.5 eV off for Schottky and Frenkel pairs, nearly all in halides, and a like calculation of neutral oxygen vacancies was 0.8 eV off."}, "notes": ["Charges from +1 to −1 were calculated, in a supercell of 80 atoms whose images lie 9.8 Å apart. There, at one mean-value k-point, away from Γ, VASP relaxed seven defect structures with PBEsol, and then, with r²SCAN, the best at each charge that the defect held. A relaxation stops, often at its first step in the second functional, once it is predicted to gain under 4 meV more in the first or 8 meV in the second, and that gain is counted. One that runs out of steps may have up to 50 meV left. The size correction (after Kumagai and Oba) uses a static permittivity of 7.2 to 12.4 by axis.", "The remaining notes are on the crystal's structure and ground state.", "The gap in r²SCAN is typically 20 to 30% too narrow, by our tests."], "caution": "Some of these results are doubtful; see the notes after them.", "values": {"host_band_gap_eV": 7.27, "stable_charges": [1, 0, -1], "transition_levels": [{"charges": "+1/0", "above_valence_band_eV": 4.37, "below_conduction_band_eV": 2.9}, {"charges": "0/-1", "above_valence_band_eV": 5.18, "below_conduction_band_eV": 2.09}], "formation_energy_with_fermi_level_at_valence_band_top_eV": {"+1": -2.34, "0": 2.03, "-1": 7.21}, "formation_energy_with_fermi_level_in_mid_gap_eV": 1.29, "growth_for_these_energies": {"favours_the_defect": "most", "chemical_potentials_from_elements_at_0_K_eV": {"F": -4.92}, "in_equilibrium_with": ["elemental Si", "solid CaF₂ from the Materials Project", "solid Al₂SiO₅ from the Materials Project", "solid Ca₃Al₂Si₃O₁₂ from the Materials Project"]}, "opposite_growth": {"chemical_potentials_from_elements_at_0_K_eV": {"F": -3.16}, "in_equilibrium_with": ["O₂ gas at 1000 K and 1 bar", "solid CaF₂ from the Materials Project", "solid SiO₂ from the Materials Project", "solid Al₂SiO₅ from the Materials Project"], "adds_to_formation_energy_eV": 1.76}, "unpaired_electrons": {"+1": 0, "0": 1, "-1": 0}, "capture_of_a_carrier": {"charge_before": 0, "captures": "hole", "zero_phonon_line_eV": 4.37, "relaxation_energy_eV": 1.87, "mean_phonon_energy_meV": 65, "huang_rhys_factor": 28.6, "classical_barrier_to_nonradiative_capture_eV": 0.84, "emission_peak_if_radiative_eV": 2.5, "emission_width_at_300_K_eV": 0.89}}, "structure": {"cell": {"a": 6.445, "b": 8.503, "c": 6.923, "beta": 114.81}, "sites": [["Ca", "4e", 0, 0.3356, 0.25], ["Al", "4a", 0, 0, 0], ["Si", "4e", 0, 0.6855, 0.25], ["O", "8f", 0.0981, 0.2054, 0.6113], ["O", "8f", 0.196, 0.4345, 0.9075], ["F", "4e", 0, 0.0676, 0.25]], "relaxed_in": "r²SCAN", "starting_structure": "a measured one from the Crystallography Open Database"}, "ground_state": {"method": "r²SCAN", "program": "our DFT code", "energy_above_hull_meV_per_atom": 0, "magnetic_order": "none"}, "notes_on_the_results": {"notes": ["Aligned by the mean electrostatic potential, HSE06's valence-band top lies 0.85 eV below r²SCAN's, and its conduction-band bottom 0.23 eV above r²SCAN's, whose gap is 6.18 eV with the supercell's settings. Unless it is said below, a deep level stays put while those edges move, so its depth changes by that edge's shift.", "At a charge of +1, its 2 nearest Al (at first 1.82 Å away) move about 0.15 Å outwards. At a charge of 0, with one unpaired electron and 60% of the atoms' spin on two Al, one Ca and two O, its 2 nearest Al (at first 1.82 Å away) move about 0.1 Å inwards. At a charge of −1, its 2 nearest Al (at first 1.82 Å away) move about 0.35 Å inwards.", "At a charge of 0 the defect can capture a hole from the valence-band top, which frees 4.37 eV. The atoms then move, by 2.7 amu^½ Å in mass-weighted distance, and give 1.87 eV to phonons, so the emission peaks at 2.50 eV. Of that relaxation, 0.50 eV is the correction for the cell's size, mostly for the ions' polarisation beyond it. The motion and its forces are only those within the cell. By the forces that set off that motion, the phonons' mean energy is 65 meV, and so the Huang–Rhys factor is 29. That makes the band 0.82 eV wide at half its height in the cold, and 0.89 eV at 300 K. The two states' parabolas cross 0.84 eV up, which is the classical barrier to capture without light. Any error in HSE06's gap passes into these energies. Stiff modes rule the phonons' mean energy, so the Huang–Rhys factor is a lower bound. The hole is taken from its band's edge, though by this method it first traps itself in this crystal, by 0.91 eV, which would lower the zero-phonon line by as much. In our tests in GaN, this method's emission peaks were 0.15 to 0.9 eV too low.", "F₂ and O₂ are taken as no richer than at 1000 K and 1 bar, and all else is at 0 K. With the Fermi level less than 2.34 eV above the valence-band top, or less than 0.06 eV below the conduction-band bottom, its energy is below zero, so it would form until it had pushed the Fermi level back.", "HSE06 often makes so wide a gap too narrow, by a few tenths of an eV or, in the widest, by over 2 eV, so levels may lie further from one edge or both than is given, and one just inside the true gap may be missed. The edges' error also passes into the formation energies of charged states, and of those with a shallow or localised carrier."]}, "run_times": {"this_property": ["Our DFT code, r²SCAN single point (16 atoms, 63 k-points): 8 s on 4 vCPUs (AMD EPYC).", "Our DFT code, HSE06 single point (16 atoms, 30 k-points): 19 s on 16 vCPUs (AMD EPYC).", "Our DFT code, r²SCAN single point with band energies (16 atoms, 135 k-points, bands at 4 k-points): 17 s on 4 vCPUs (AMD EPYC).", "Our DFT code, r²SCAN DFPT Γ-point phonons, permittivity and Born charges with their ground state (16 atoms, 63 k-points, further k-points of its own for the field's response): 32 s on 16 vCPUs (AMD EPYC).", "pydefect, finite-size charge corrections, 8 runs: 2 s each on 4 vCPUs, summing to 16 s.", "Its runs, timed or not, include those on the perfect crystal, and any on an element, but not those behind its hull of competing phases."]}}